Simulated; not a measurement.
{"material": "amorphous SiO₂/largely crystalline HfO₂ with an oxide layer of 75% Nb and 25% La", "family": "dipole layers between amorphous silica and largely crystalline hafnia", "design": {"dopant": "Nb", "codopant": "La", "share": 25}, "added_cations_1e14_per_cm2": {"La": 1.81, "Nb": 5.44}, "method": "Learned potentials made this structure. NEP89 quenched the two films, and PET-MAD relaxed them, and then, with every mass set to 25 u, melted the middle of the stack at 5000 K, held it at 3200 K for 4.5 ps, cooled it to 1400 K in 9 ps and then to 100 K, and relaxed it. r²SCAN at 500 eV (PAW, Γ point, dipole correction) then relaxed it for up to 12 steps, towards 0.12 eV/Å. Atoms tagged 0 stayed where the potentials put them, and those tagged 2 moved as one body. The undoped stacks' and crystalline oxides' values were calculated beforehand in the DFT code, with the same PAW files. A threshold shift is the vacuum step of a blank, which is the same stack with a layer of HfO₂, less this stack's.", "check_against_measurements": "This method missed its check: for six elements, differences between mean shifts were 0.32 V off, where 0.25 was allowed and predicting no change gives 0.44. That supports a large change's direction, and not its size. The other quantities are unchecked. No measured shift was compared for Nb.", "limits": "There is no silicon channel, gate metal or fixed charge, and the layer was put at the interface by hand. The potentials have no explicit long-range electrostatics. PET-MAD's energies favour large dipoles more than r²SCAN's do, so it probably exaggerates differences between layers. The slab's free faces can set its gap. The melt's height is fixed by an assumed volume for each oxide, which the added thickness mostly repeats.", "note": "This is one small glass. Its step scatters from glass to glass by 0.6 to 1.2 V, depending on the layer, so only the mean of many is a prediction. A state's shares are as the DFT code divides it among the atoms, and another division would give other shares.", "zero_of_the_shifts": "The blank only adds HfO₂ to HfO₂, which should shift nothing, yet its vacuum step lies 0.26 ± 0.05 V from that of the stack with no layer, for an unknown cause. So the zero of these shifts is unsure by about that much, and those from the blank were mostly more negative than the measured ones. This layer's mean shift is negative from the blank and positive from the stack with no layer, so the calculation doesn't show which way it moves a threshold.", "threshold_shift_of_all_cells_V": {"mean": -0.256, "standard_error": 0.071, "cells": 127, "mean_from_the_stack_with_no_layer": 0.009}, "r2SCAN": {"vacuum_step_hafnia_less_silica_eV": -1.494, "slab_gap_eV": 3.233, "highest_filled_state_shares": {"Si": 0.0, "O": 0.94, "Hf": 0.05, "La": 0.0, "Nb": 0.01}, "lowest_empty_state_shares": {"Si": 0.0, "O": 0.32, "Hf": 0.05, "La": 0.01, "Nb": 0.62}, "threshold_shift_V": -0.347, "largest_force_left_eV_per_angstrom": 0.084, "dopants": {"La": {"effective_coordination_number": 4.7, "oxygen_bond_angstrom": 2.389, "share_of_its_oxygens_on_Si": 0.3, "share_of_its_oxygens_on_Hf": 0.4}, "Nb": {"effective_coordination_number": 4.97, "oxygen_bond_angstrom": 1.934, "share_of_its_oxygens_on_Si": 0.15, "share_of_its_oxygens_on_Hf": 0.67}}, "Si_O_Si_bridges": 43, "oxygens_on_one_Si": 10, "O_O_bonds": 0}, "structure_from_the_learned_potentials": {"cell_angstrom": [10.5, 10.5, 30.0], "elements": "Si O O O O Si Si O O O Si O Si O O Si Si O Si Si O O O O O O O Si O O Si O O O O O O O Si O Si Si O O Si O Si O O O O Si O O O O Si O O O Si O O Si O O Si O O Si Si Si O O O O Hf O O Hf Hf O O O O O Hf O O O O O Hf O O O Hf O O O O O O Hf O O Hf Hf Hf O O O O O Hf O O Hf Hf Hf O O Hf O O Hf O O O O Hf Hf O O Hf O Hf O Hf Hf O Hf Hf O O La La Nb O O O O O O Nb Nb O O O O O O O O O Nb Nb O Nb O", "tags": "11111010010010001101010101001101001111001001101010010010000111100101101111211121121112111212112221221111212212122111111222222121212211222212222211111111111111111111111111", "positions_angstrom": [[8.255, 4.491, 14.536], [7.211, 9.753, 12.238], [0.677, 9.492, 12.278], [9.312, 0.429, 13.461], [8.805, 5.912, 15.254], [1.683, 9.349, 6.068], [9.118, 6.804, 9.893], [3.358, 4.165, 8.663], [4.925, 0.256, 5.825], [9.418, 8.018, 11.012], [9.61, 0.079, 6.252], [5.833, 0.377, 8.292], [3.924, 1.601, 11.56], [0.012, 7.313, 8.944], [5.95, 8.423, 5.496], [5.747, 9.278, 8.562], [8.599, 2.458, 10.114], [1.012, 4.001, 12.432], [7.364, 8.308, 6.34], [8.103, 5.038, 11.414], [2.105, 6.207, 7.911], [1.138, 5.833, 15.182], [8.967, 1.576, 6.074], [4.272, 2.63, 12.813], [4.511, 8.769, 7.616], [5.666, 8.959, 10.15], [7.072, 8.589, 7.923], [4.584, 9.181, 6.022], [8.421, 1.116, 10.973], [2.864, 8.751, 11.051], [1.116, 0.447, 8.373], [5.22, 0.698, 11.325], [8.209, 4.13, 6.764], [3.106, 8.949, 5.344], [8.424, 4.796, 12.964], [1.2, 6.94, 11.727], [7.055, 1.762, 13.112], [7.638, 3.656, 10.712], [8.014, 2.541, 6.996], [8.266, 6.064, 8.664], [0.029, 7.971, 12.149], [0.682, 6.831, 7.539], [0.907, 7.991, 6.461], [2.619, 0.716, 12.034], [5.701, 9.671, 11.632], [1.533, 2.036, 8.358], [8.053, 0.617, 12.47], [8.243, 2.182, 8.568], [1.411, 4.811, 9.94], [2.145, 10.183, 7.379], [6.48, 2.259, 6.588], [1.876, 10.002, 11.269], [10.131, 0.107, 7.809], [10.202, 5.732, 6.883], [3.146, 4.887, 17.479], [7.892, 6.78, 6.171], [8.597, 5.654, 7.114], [3.987, 2.076, 7.398], [8.492, 9.428, 5.932], [9.679, 5.361, 10.829], [10.284, 6.697, 15.01], [3.456, 6.345, 10.358], [10.14, 2.911, 10.373], [5.31, 1.259, 7.029], [0.48, 10.253, 5.374], [3.511, 2.149, 10.109], [3.064, 2.584, 8.596], [1.225, 10.441, 9.887], [1.269, 1.797, 14.549], [2.675, 5.5, 9.231], [2.803, 7.202, 11.578], [0.408, 4.204, 10.979], [10.239, 7.576, 16.377], [3.658, 5.521, 20.997], [1.848, 9.352, 22.842], [6.379, 1.337, 15.607], [1.9, 1.532, 20.499], [5.935, 0.585, 18.631], [8.847, 9.352, 22.84], [5.221, 1.525, 20.473], [1.995, 7.182, 20.622], [3.599, 9.025, 24.654], [3.697, 8.057, 20.755], [9.054, 3.181, 18.946], [0.024, 0.189, 21.019], [1.844, 1.379, 22.64], [8.382, 7.156, 17.199], [0.106, 2.689, 20.804], [6.984, 2.752, 20.468], [5.347, 4.1, 22.84], [7.069, 0.247, 20.952], [8.848, 4.104, 22.844], [5.328, 6.912, 20.552], [3.631, 0.365, 20.966], [3.597, 1.333, 24.595], [0.096, 6.585, 24.605], [3.599, 10.464, 23.124], [4.312, 2.818, 15.519], [7.098, 6.584, 24.6], [1.849, 4.103, 22.839], [4.571, 2.717, 18.665], [0.133, 8.045, 20.832], [8.969, 8.248, 18.904], [7.06, 4.222, 19.079], [0.1, 3.774, 24.654], [7.084, 8.074, 20.674], [5.347, 7.879, 24.23], [0.097, 10.466, 23.125], [1.752, 6.334, 17.335], [7.096, 3.774, 24.656], [1.804, 3.125, 19.054], [0.097, 9.027, 24.654], [8.845, 1.38, 22.644], [6.857, 3.161, 17.455], [3.696, 8.438, 14.348], [3.597, 2.913, 20.788], [1.88, 5.573, 19.4], [8.78, 6.882, 20.562], [7.153, 9.509, 19.195], [8.847, 7.88, 24.231], [8.849, 6.631, 22.646], [3.599, 6.583, 24.602], [5.347, 2.628, 24.23], [5.345, 1.379, 22.644], [0.097, 1.333, 24.597], [8.832, 1.658, 20.546], [7.096, 9.025, 24.655], [1.531, 0.351, 18.97], [5.345, 6.627, 22.647], [0.17, 5.035, 17.677], [8.848, 2.628, 24.23], [1.847, 7.881, 24.234], [7.154, 5.519, 21.008], [3.839, 0.408, 16.821], [0.098, 5.218, 23.131], [5.348, 9.35, 22.838], [3.598, 5.217, 23.129], [7.098, 1.332, 24.601], [0.17, 9.503, 19.325], [7.098, 5.215, 23.128], [1.846, 6.631, 22.649], [1.848, 2.628, 24.226], [7.099, 10.466, 23.127], [3.597, 3.774, 24.654], [10.285, 5.366, 20.838], [2.241, 3.809, 14.277], [8.606, 1.807, 16.799], [0.505, 0.162, 14.473], [9.089, 3.31, 15.165], [2.019, 9.451, 14.556], [5.287, 5.319, 19.142], [7.588, 6.436, 10.904], [5.4, 8.204, 18.774], [3.375, 6.891, 13.06], [3.528, 4.328, 19.345], [5.01, 1.635, 17.095], [5.356, 8.856, 15.397], [6.627, 4.186, 14.602], [3.488, 7.35, 16.279], [10.212, 0.075, 16.072], [8.886, 0.327, 18.959], [8.288, 5.854, 18.747], [10.077, 7.574, 13.662], [1.497, 7.933, 18.637], [4.762, 9.125, 12.807], [0.227, 4.167, 19.374], [5.758, 2.559, 14.259], [7.269, 8.822, 17.179], [5.318, 7.801, 16.904], [6.496, 6.42, 16.653]]}, "structure_after_r2SCAN": {"cell_angstrom": [10.5, 10.5, 30.0], "elements": "Si O O O O Si Si O O O Si O Si O O Si Si O Si Si O O O O O O O Si O O Si O O O O O O O Si O Si Si O O Si O Si O O O O Si O O O O Si O O O Si O O Si O O Si O O Si Si Si O O O O Hf O O Hf Hf O O O O O Hf O O O O O Hf O O O Hf O O O O O O Hf O O Hf Hf Hf O O O O O Hf O O Hf Hf Hf O O Hf O O Hf O O O O Hf Hf O O Hf O Hf O Hf Hf O Hf Hf O O La La Nb O O O O O O Nb Nb O O O O O O O O O Nb Nb O Nb O", "tags": "11111010010010001101010101001101001111001001101010010010000111100101101111211121121112111212112221221111212212122111111222222121212211222212222211111111111111111111111111", "positions_angstrom": [[8.071, 4.489, 14.447], [7.121, 9.775, 12.265], [0.517, 9.567, 12.236], [9.143, 0.463, 13.533], [8.546, 5.954, 15.114], [1.683, 9.349, 6.068], [9.1, 6.819, 9.867], [3.358, 4.165, 8.663], [4.925, 0.256, 5.825], [9.314, 8.099, 10.906], [9.61, 0.079, 6.252], [5.833, 0.377, 8.292], [3.844, 1.579, 11.539], [0.012, 7.313, 8.944], [5.95, 8.423, 5.496], [5.747, 9.278, 8.562], [8.569, 2.461, 10.115], [0.966, 4.031, 12.428], [7.364, 8.308, 6.34], [8.062, 5.035, 11.362], [2.105, 6.207, 7.911], [0.85, 5.889, 15.051], [8.967, 1.576, 6.074], [4.175, 2.667, 12.727], [4.511, 8.769, 7.616], [5.632, 8.948, 10.143], [7.072, 8.589, 7.923], [4.584, 9.181, 6.022], [8.379, 1.131, 10.994], [2.745, 8.756, 11.099], [1.116, 0.447, 8.373], [5.131, 0.66, 11.352], [8.209, 4.13, 6.764], [3.106, 8.949, 5.344], [8.4, 4.708, 12.893], [1.051, 6.995, 11.716], [6.947, 1.834, 13.067], [7.592, 3.669, 10.639], [8.014, 2.541, 6.996], [8.266, 6.064, 8.664], [-0.12, 8.051, 12.081], [0.682, 6.831, 7.539], [0.907, 7.991, 6.461], [2.539, 0.725, 12.044], [5.626, 9.634, 11.635], [1.533, 2.036, 8.358], [7.936, 0.654, 12.476], [8.243, 2.182, 8.568], [1.401, 4.805, 9.934], [2.145, 10.183, 7.379], [6.48, 2.259, 6.588], [1.774, 10.025, 11.286], [10.131, 0.107, 7.809], [10.202, 5.732, 6.883], [2.694, 4.807, 17.226], [7.892, 6.78, 6.171], [8.597, 5.654, 7.114], [3.987, 2.076, 7.398], [8.492, 9.428, 5.932], [9.648, 5.378, 10.803], [10.005, 6.758, 14.876], [3.391, 6.368, 10.379], [10.106, 2.922, 10.381], [5.31, 1.259, 7.029], [0.48, 10.253, 5.374], [3.486, 2.126, 10.09], [3.064, 2.584, 8.596], [1.188, 10.447, 9.88], [1.118, 1.77, 14.555], [2.675, 5.5, 9.231], [2.663, 7.195, 11.576], [0.379, 4.22, 10.97], [9.954, 7.613, 16.257], [3.264, 5.485, 20.792], [1.432, 9.338, 22.649], [6.061, 1.261, 15.445], [1.481, 1.546, 20.31], [5.519, 0.519, 18.451], [8.43, 9.338, 22.648], [4.809, 1.498, 20.272], [1.607, 7.169, 20.443], [3.182, 9.012, 24.462], [3.312, 8.025, 20.601], [8.664, 3.16, 18.747], [-0.395, 0.193, 20.818], [1.427, 1.365, 22.448], [8.096, 7.095, 17.065], [-0.309, 2.703, 20.617], [6.57, 2.736, 20.245], [4.931, 4.086, 22.648], [6.664, 0.232, 20.765], [8.432, 4.09, 22.651], [4.934, 6.868, 20.373], [3.218, 0.366, 20.774], [3.18, 1.319, 24.402], [-0.32, 6.571, 24.412], [3.182, 10.45, 22.931], [4.119, 2.887, 15.39], [6.681, 6.57, 24.407], [1.432, 4.089, 22.646], [4.141, 2.672, 18.445], [-0.244, 8.056, 20.665], [8.613, 8.224, 18.763], [6.676, 4.2, 18.86], [-0.316, 3.76, 24.461], [6.697, 8.05, 20.515], [4.931, 7.865, 24.038], [-0.32, 10.452, 22.932], [1.392, 6.365, 17.165], [6.68, 3.76, 24.463], [1.37, 3.134, 18.856], [-0.32, 9.013, 24.461], [8.429, 1.366, 22.451], [6.473, 3.084, 17.285], [3.49, 8.426, 14.266], [3.187, 2.909, 20.574], [1.514, 5.572, 19.191], [8.397, 6.882, 20.398], [6.764, 9.471, 19.039], [8.43, 7.866, 24.038], [8.432, 6.617, 22.454], [3.182, 6.569, 24.41], [4.93, 2.614, 24.037], [4.928, 1.365, 22.451], [-0.32, 1.319, 24.404], [8.428, 1.652, 20.356], [6.679, 9.011, 24.462], [1.148, 0.364, 18.792], [4.929, 6.613, 22.454], [-0.231, 5.097, 17.499], [8.431, 2.614, 24.037], [1.43, 7.867, 24.041], [6.73, 5.501, 20.812], [3.437, 0.423, 16.546], [-0.319, 5.204, 22.938], [4.932, 9.336, 22.645], [3.182, 5.203, 22.936], [6.682, 1.318, 24.408], [-0.207, 9.501, 19.13], [6.682, 5.202, 22.936], [1.43, 6.617, 22.457], [1.431, 2.614, 24.033], [6.682, 10.452, 22.934], [3.181, 3.76, 24.461], [9.925, 5.374, 20.665], [2.04, 3.842, 14.381], [8.259, 1.695, 16.622], [0.334, 0.15, 14.515], [8.866, 3.333, 15.168], [1.795, 9.396, 14.504], [4.876, 5.292, 18.903], [7.548, 6.444, 10.899], [5.026, 8.151, 18.626], [3.214, 6.832, 13.051], [3.127, 4.3, 19.118], [4.66, 1.576, 16.907], [5.111, 8.804, 15.345], [6.441, 4.25, 14.462], [3.22, 7.276, 16.148], [10.047, 0.064, 16.129], [8.472, 0.312, 18.769], [7.967, 5.806, 18.618], [9.824, 7.662, 13.557], [1.143, 7.948, 18.477], [4.666, 9.051, 12.769], [-0.191, 4.19, 19.178], [5.583, 2.604, 14.149], [6.937, 8.724, 17.057], [5.047, 7.67, 16.784], [6.249, 6.295, 16.543]]}, "run_times": ["melt and quench of 2 cells with the learned potential PET-MAD, 64 runs (170 atoms): 2,543 to 5,488 s each on 4 vCPUs (AMD EPYC, Intel Xeon).", "r²SCAN relaxation, 128 runs (170 atoms): 110 to 845 s each on 16 vCPUs (AMD EPYC, Intel Xeon).", "HSE06 single point, 4 runs (170 atoms): 463 to 545 s each on 16 vCPUs (AMD EPYC)."]}